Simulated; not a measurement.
{"formula": "La2Tc2Cl", "space_group": "P6_3/mmc", "property": "relaxed structure and formation energy", "method": {"name": "r²SCAN+rVV10", "program": "dft"}, "notes": ["A learned potential took the relaxation's first steps, and DFT finished it. No distortion of lower symmetry was looked for, except any that an order of spins or orbitals brings, so the crystal may be unstable against one.", "The hull is built from a list of measured and predicted phases of these elements, in the same method. Most of those were relaxed by a learned potential and then loosely by DFT, which in a few left the potential's cell as it was.", "In our tests the cohesive energies of 22 transition metals missed by 0.4 eV per atom on average, and a compound carries its elements' errors in proportion.", "The density takes Tc's mass number as 98.", "The states at the Fermi level are averaged over about 0.1 eV.", "The formation energy is relative to double hcp La, hcp Tc and Cl₂ molecules.", "Our list of phases has no other structure of this formula, so none was compared.", "Technetium has no stable isotope, so this crystal is radioactive."], "structure": {"cell": {"a": 4.11, "c": 17.249}, "sites": [["La", "4e", 0, 0, 0.1221], ["Tc", "4f", "1/3", "2/3", 0.5186], ["Cl", "2c", "1/3", "2/3", 0.25]], "relaxed_in": "r²SCAN+rVV10", "before_relaxation": {"source": "a guess, made by putting other elements into another crystal's structure, and relaxing or resizing it with learned potentials", "space_group": "P6_3/mmc", "cell": {"a": 4.213, "c": 17.12}, "sites": [["La", "4e", 0, 0, 0.1226], ["Tc", "4f", "1/3", "2/3", 0.5103], ["Cl", "2c", "1/3", "2/3", 0.25]]}}, "values": {"formation_energy_eV_per_atom": -0.857, "energy_above_hull_meV_per_atom": 0, "cohesive_energy_eV_per_atom": 5.47, "band_gap_eV": 0.0, "states_at_fermi_level_per_eV_per_atom": 0.43, "unenhanced_sommerfeld_coefficient_mJ_per_K2_per_mol_of_atoms": 1.01, "density_g_per_cm3": 6.7, "volume_Å3_per_atom": 25.23, "magnetic_order": "none", "dimensions_of_bonding": 3, "is_polar": false, "nearest_neighbours_Å": {"Tc–Tc": 2.46, "La–Tc": 2.97, "La–Cl": 3.24}, "neighbours": {"La": "6 Tc (3 at 2.97 and 3 at 3.39 Å) and 3 Cl at 3.24 Å", "Tc": "3 Tc at 2.46 Å and 6 La (3 at 2.97 and 3 at 3.39 Å)", "Cl": "6 La at 3.24 Å [ClLa₆ trigonal prism]"}, "lowest_mixture_of_other_formulas": [{"formula": "La3TcCl3", "space_group": "P2_1/m", "share_of_atoms": 0.467, "formation_energy_eV_per_atom": -1.681, "structure_is_from": "Alexandria"}, {"formula": "Tc", "share_of_atoms": 0.283}, {"formula": "La4Tc", "space_group": "I4_1/amd", "share_of_atoms": 0.25, "formation_energy_eV_per_atom": -0.047, "structure_is_from": "Alexandria"}], "energy_above_that_mixture_meV_per_atom": -61}, "notes_on_the_results": {"notes": ["Through its 3 Cl, La shares a face with 1 La, and corners with 12 La (La–Cl–La 79 to 137°). That count leaves out Tc.", "No lower state came from starting with parallel spins."], "on_the_method": {"known_error": "On compounds with a large volume per atom in our tests, it missed measured formation enthalpies by 0.06 eV per atom and volumes by 1.7% on average. Its competing phases and elements may have used any of our builds. Put on one zero, their energies agreed within 0.13 meV per atom in nine of ten, but about one magnetic run in fifty ended in another state."}}, "run_times": {"relaxation_and_ground_state": ["The learned potential PET-MAD, first guess at the structure, which DFT may not use (10 atoms): 12 s on 4 vCPUs (Intel Xeon).", "r²SCAN+rVV10 single point, 5 runs (10 atoms): from 12 s (162 k-points, light settings) to 33 s (432 k-points) on 4 vCPUs (Intel Xeon), summing to 1.8 min.", "r²SCAN+rVV10 relaxation (10 atoms, 243 k-points, 7 steps): 13 s on 16 vCPUs (Intel Xeon).", "r²SCAN+rVV10 single point with band energies (10 atoms, 300 k-points, bands at 96 k-points): 12 s on 16 vCPUs (Intel Xeon).", "Together these used 15 vCPU-minutes."]}}